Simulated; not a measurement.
{"title": "Diffusion of Mn through C49 TiSi₂, as an interstitial", "series": ["Guests in C49 TiSi₂, between the sites", "Mn in silicides, between the sites"], "method": "Plane-wave PAW DFT in our DFT code, in a neutral periodic cell of the ideal crystal, of fixed size, at 0 K, with no zero-point energy or spin–orbit coupling. The learned potentials PET-MAD-S 1.6 and PET-OMat-S 1.0 proposed starting structures, and give none of the values. r²SCAN relaxed them with quicker settings: a 2×2×2 k-mesh, a smearing of 0.2 eV, coarser grids, larger cores for a host's late metals, and plane waves that fade out around 390 eV. r²SCAN's energies are single points at those structures, on a 5×5×5 mesh (interpolated from a coarser one) with that cutoff at 510 eV and a search for lower electronic and magnetic states, and are extrapolated from a smearing of 0.1 eV to none. PBEsol, RPBE and optB86b-vdW gave single points on the coarse mesh, with spin only where r²SCAN has moments and with those structures stretched to each one's own lattice, and take r²SCAN's correction for the mesh.", "search": "As the barrier was high, each potential led a search of its own. In the one that is kept, the potential found 16 forms and tried 71 paths between them. Over both, r²SCAN made 64 relaxations, screened the saddles that could matter by single points, and made 54 climbing-image elastic bands, from bent starts. No saddle's vibrations were calculated. The search lets the guest push out a host atom that stays near, but adds no other defect to the ideal crystal. This is diffusion through the perfect lattice, while in a real film grain boundaries are often much faster.", "definitions": "The migration barrier is the highest saddle of the lowest path found on which the guest can travel without end, over the defect's lowest form. The highest saddle over the guest's own element is the solution energy plus the barrier. The guest comes from face-centred cubic Mn (not the measured α phase), begun antiferromagnetic, whose atoms' moments, in μB, are 3.7 in r²SCAN, 0.8 in PBEsol, 2.1 in RPBE and 1.3 in optB86b-vdW. A relaxation volume is by how much the defect would swell the crystal at a fixed shape (which the bulk modulus also assumes), and directions are on the conventional cell's three axes.", "known_errors": "Interstitials' barriers in compounds haven't been checked against measurements. In tests, a final mesh 1.6 times as dense moved 9 barriers by 0.01 eV on average (0.4% of their size, and 0.03 eV at most), and 21 vacancies' formation energies by 0.03 eV on average (1.4% of their size, and 0.13 eV at most). Cells of twice the size moved 14 barriers by 0.09 eV on average (3.0% of their size, and 0.39 eV at most), and 12 vacancies' formation energies by 0.07 eV on average (2.3% of their size, and 0.29 eV at most). VASP in our DFT code's place moved 7 barriers by 0.01 eV on average (0.3% of their size, and 0.02 eV at most), and 4 vacancies' formation energies by 0.01 eV on average (0.3% of their size, and 0.02 eV at most). The search can miss a lower path or form. Of 53 routes that a test searched again, twice as hard and with other potentials, 4 ended with a saddle or a resting form over 0.1 eV lower, and 2 with one that much higher, by up to 23% of the barrier. ", "host": {"name": "C49 TiSi₂", "structure": "ZrSi₂ type (C49)", "space_group": "Cmcm (63)", "r²SCAN lattice constants, Å": [3.527, 13.514, 3.565], "r²SCAN bulk modulus, GPa": 139, "supercell": "120 sites, at least 13.2 Å from their images", "formation energy, eV per atom": {"r²SCAN": -0.55, "PBEsol": -0.67, "RPBE": -0.52, "optB86b-vdW": -0.57}, "r²SCAN mean Bader charges, e": {"Ti": 1.25, "Si": -0.62}, "r²SCAN chemical potentials, in eV from the pure elements'": {"Ti-rich (where Si vacancies cost nothing)": {"Ti": -0.25, "Si": -0.7}, "Si-rich": {"Ti": -1.66, "Si": 0.0}}}, "values": {"migration barrier, eV": {"r²SCAN": 3.45, "PBEsol": 3.91, "RPBE": 3.56, "optB86b-vdW": 3.78}, "solution energy, eV": {"r²SCAN": 0.99, "PBEsol": 0.72, "RPBE": 0.59, "optB86b-vdW": 0.63}, "highest saddle over the guest's own element, eV": {"r²SCAN": 4.44, "PBEsol": 4.62, "RPBE": 4.15, "optB86b-vdW": 4.41}, "directions": "That barrier is for travel within the (0 1 0) plane or any equivalent.", "migration barrier in all three dimensions (an upper bound), eV": {"r²SCAN": 4.16, "PBEsol": 3.99, "RPBE": 3.96, "optB86b-vdW": 3.82}, "agreement": "r²SCAN, PBEsol, RPBE and optB86b-vdW put the migration barrier from 3.45 to 3.91 eV, a spread of 13% of r²SCAN's value."}, "rates": {"about": "Each is log₁₀ of a rate in s⁻¹, as ν exp(−E/kT) with that functional's energy. ν is 7.7 THz, the frequency in a sine-shaped well of the limiting hop's r²SCAN height, length and mass. That leaves out the entropy and the number of equivalent hops, which can add two or more decades, and an error of 0.1 eV is 0.75 decades at 400 °C.", "one interstitial's passages over the highest saddle": {"100 °C": {"r²SCAN": -33.7, "PBEsol": -39.9, "RPBE": -35.2, "optB86b-vdW": -38.2}, "400 °C": {"r²SCAN": -12.9, "PBEsol": -16.4, "RPBE": -13.8, "optB86b-vdW": -15.4}, "800 °C": {"r²SCAN": -3.3, "PBEsol": -5.5, "RPBE": -3.8, "optB86b-vdW": -4.9}}}, "the lowest form, in r²SCAN": {"form": "The guest lies off the sites, 1.89 Å from the nearest.", "guest's nearest atoms' distances, Å": {"Si": [2.14, 2.14, 2.14, 2.15, 2.15], "Ti": [2.7]}, "guest's Bader charge, e": -1.21, "guest's Bader volume, Å³": 13.1, "guest's moment, μB": 0.0, "relaxation volume, Å³": 16.9, "atoms around the guest (x y z from it, Å)": "Si 2.00 -0.75 0.00; Si -2.00 -0.75 0.00; Si 0.00 2.14 0.00; Si 0.00 -0.77 2.00; Si 0.00 -0.77 -2.00; Ti 0.00 -2.70 0.00; Ti 1.76 1.28 1.80; Ti 1.77 1.28 -1.80; Ti -1.77 1.28 -1.80; Ti -1.77 1.28 1.80"}, "the highest saddle, in r²SCAN": {"on a hop in which": "an atom of Si moves 1.93 Å and the guest moves 1.8 Å", "guest's nearest atoms' distances, Å": {"Si": [2.24, 2.25, 2.33, 2.37, 2.74], "Ti": [2.53, 2.6, 2.79]}, "guest's moment, μB": 2.59, "relaxation volume, Å³": 21.6, "atoms around the guest (x y z from it, Å)": "Si -0.96 0.68 -1.90; Si 0.87 1.34 1.59; Si -0.87 -2.16 0.07; Si -1.20 0.51 1.98; Ti 0.83 -1.50 -1.86; Ti 0.85 -1.44 1.99; Si -2.68 0.56 0.03; Ti -0.93 2.62 0.11; Si 2.45 0.55 -1.62; Si 2.51 -1.92 0.06; Ti -2.68 -1.41 -1.72; Si 2.89 0.47 1.88"}, "path": {"about": "Energies here are r²SCAN's with the quicker settings, over form A, which is the lowest with the final ones. These hops can be repeated without end, and each round advances the guest by 3.53 Å along [1 0 0] on average.", "forms": {"A": {"energy, eV": 0.0, "form": "The guest lies off the sites, 1.89 Å from the nearest."}, "B": {"energy, eV": 2.72, "form": "The guest is on a site of Si, 0.38 Å from its centre. An atom of Si (2.2 Å from the guest) lies off the sites, 2.18 Å from an atom of Si."}}, "hops": [{"from": "A", "to": "B", "in which": "an atom of Si moves 1.93 Å and the guest moves 1.8 Å", "top, eV": 3.46}, {"from": "B", "to": "A", "in which": "an atom of Si moves 1.93 Å and the guest moves 1.8 Å", "top, eV": 3.46}]}, "run_times": ["r²SCAN relaxation of the perfect supercell, in our DFT code (120 atoms): 64 s on 16 vCPUs (AMD EPYC).", "r²SCAN single points at the full cutoff, on the fine mesh with a search for lower electronic states, and on the coarse mesh, in our DFT code, 8 runs (120 to 121 atoms): 28 to 43 s each on one H100.", "single points in PBEsol, RPBE, optB86b-vdW, in our DFT code, 2 runs (120 to 121 atoms): 10 to 122 s each on one H100.", "relaxations of a reference crystal or molecule in each functional, in our DFT code, 8 runs (2 to 8 atoms): 6 to 86 s each on 8 vCPUs (AMD EPYC).", "a search for forms and paths with the learned potential PET-OMat-S 1.0, which only proposes structures (121 atoms): 1,073 s on 8 vCPUs (AMD EPYC).", "a stretch of the search for the lowest path, which is many r²SCAN relaxations and elastic bands, in our DFT code, 2 runs (121 atoms): 1,573 to 2,668 s each on one H100.", "a search for forms and paths with the learned potential PET-MAD-S 1.6, which only proposes structures (121 atoms): 3,043 s on 8 vCPUs (AMD EPYC)."]}